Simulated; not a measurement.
{"formula": "BiMgVO5", "space_group": "P2_1/c", "property": "Seebeck coefficient against doping and temperature", "of": {"carriers": "electrons"}, "method": {"name": "Boltzmann equation at a constant relaxation time, on r²SCAN's bands with spin–orbit coupling", "program": "The DFT code and BoltzTraP2 26.3.1", "known_error": "In our only tests with gaps over 1 eV in r²SCAN, on three oxides and TiCoSb, whose gaps reach 2.2 eV, it fell short of all 14 measured coefficients, typically by a third. Our checks add no k-points between the lines that a note describes, so a value can occasionally be off by several times what they show, above all where many bands cross near an edge, as in a supercell."}, "notes": ["Each mass is that of one parabolic band with as many electrons and the same conductivity or Seebeck coefficient.", "The values without an axis are for grains of all orientations side by side. In so low a symmetry the axes are the conductivity's principal ones, which are found anew at each doping and temperature.", "While one sign of carrier conducts, the coefficient depends on how the relaxation time changes with energy, and not on its length. The second set of values has scattering in proportion to the density of states, which in doped crystals missed measurements by more, nearly always falling short, and sometimes had the wrong sign.", "Doping only moves the Fermi level in the static crystal's bands, which is crude at 10²¹ per cm³. Phonon drag and polarons are left out, and whether the crystal can be so doped or so heated isn't calculated.", "The remaining notes are on the crystal's structure and ground state.", "With spin–orbit coupling a gap in r²SCAN is usually too narrow, so it needn't be nearer the real one than the gap without."], "caution": "Some of these results are doubtful; see the notes after them.", "structure": {"cell": {"a": 5.31, "b": 11.605, "c": 7.847, "beta": 113.03}, "sites": [["Bi", "4e", 0.0656, 0.0947, 0.1796], ["Mg", "4e", 0.4491, 0.079, 0.8236], ["V", "4e", 0.1897, 0.6492, 0.9732], ["O", "4e", 0.1493, 0.1729, 0.6311], ["O", "4e", 0.2373, 0.0261, 0.9837], ["O", "4e", 0.2569, 0.5731, 0.1741], ["O", "4e", 0.2958, 0.5699, 0.8261], ["O", "4e", 0.3261, 0.7145, 0.5155]], "relaxed_in": "r²SCAN", "starting_structure": "a calculated one from the Materials Project"}, "values": {"net_doping_per_cm3": [1e+18, 1e+19, 1e+20, 1e+21], "seebeck_coefficient_microvolt_per_K": {"300 K": [-726, -527, -330, -138], "600 K": [-776, -578, -379, -179], "900 K": [-801, -602, -404, -203]}, "seebeck_coefficient_with_scattering_by_density_of_states_microvolt_per_K": {"300 K": [-678, -479, -284, -113], "600 K": [-758, -560, -362, -168], "900 K": [-791, -593, -394, -196]}, "seebeck_coefficient_by_axis_microvolt_per_K": {"best conducting": {"300 K": [-723, -525, -328, -134], "600 K": [-766, -568, -369, -167], "900 K": [-788, -590, -391, -189]}, "second": {"300 K": [-732, -534, -337, -149], "600 K": [-792, -593, -395, -196], "900 K": [-817, -619, -420, -221]}, "third": {"300 K": [-725, -527, -328, -138], "600 K": [-794, -595, -397, -203], "900 K": [-822, -624, -425, -227]}}, "conductivity_over_relaxation_time_1e18_per_ohm_m_s": {"300 K": [0.0055, 0.055, 0.54, 4.6], "600 K": [0.0036, 0.036, 0.35, 3.2], "900 K": [0.0026, 0.026, 0.26, 2.4]}, "conductivity_over_relaxation_time_by_axis_1e18_per_ohm_m_s": {"best conducting": {"300 K": [0.011, 0.11, 1.1, 9.0], "600 K": [0.0068, 0.068, 0.67, 5.9], "900 K": [0.0047, 0.047, 0.46, 4.2]}, "second": {"300 K": [0.004, 0.04, 0.4, 3.5], "600 K": [0.0029, 0.029, 0.29, 2.7], "900 K": [0.0023, 0.023, 0.23, 2.1]}, "third": {"300 K": [0.0016, 0.015, 0.15, 1.2], "600 K": [0.0011, 0.011, 0.11, 0.98], "900 K": [0.00087, 0.0087, 0.086, 0.81]}}, "fermi_level_above_the_conduction_band_bottom_eV": {"300 K": [-0.16, -0.1, -0.04, 0.03], "600 K": [-0.38, -0.26, -0.14, -0.01], "900 K": [-0.61, -0.43, -0.25, -0.06]}, "conductivity_mass_in_electron_masses": {"300 K": [5.1, 5.1, 5.2, 6.2], "600 K": [7.9, 7.9, 8.0, 8.9], "900 K": [11, 11, 11, 12]}, "seebeck_mass_in_electron_masses": {"300 K": [6.0, 6.0, 6.0, 5.4], "600 K": [4.5, 4.5, 4.4, 4.0], "900 K": [3.6, 3.6, 3.6, 3.3]}, "highest_power_factor_over_relaxation_time_1e10_W_per_m_K2_s": {"300 K": 9.5, "600 K": 10, "900 K": 9.8}, "doping_at_that_power_factor_per_cm3": {"300 K": 6e+20, "600 K": 8e+20, "900 K": 1e+21}, "seebeck_coefficient_at_that_power_factor_microvolt_per_K": {"300 K": -182, "600 K": -196, "900 K": -203}, "gap_of_these_bands_eV": 3.36}, "ground_state": {"method": "r²SCAN", "program": "dft", "energy_above_hull_meV_per_atom": 0, "magnetic_order": "none"}, "notes_on_the_results": {"notes": ["The electrons are so heavy that they may hop rather than move in bands, which the calculation assumes.", "The bands have a gap of 3.36 eV, against a gap of 3.47 eV without spin–orbit coupling.", "Within 0.3 eV of their bottom, the conduction bands have minima at the zone-boundary point k = (0.5, 0, 0) (one valley), at a point near k = (0.1, 0, −0.35) (2 valleys, 0.03 eV higher) and at the zone-boundary point k = (0.5, 0.5, −0.5) (one valley, 0.28 eV higher). Here k is in the reciprocal axes of the conventional cell. Valleys with a barrier of under 15 meV between them count as one. Where two bands cross, the interpolation can make the crossing look like a valley.", "The sums count the calculated bands' states within 1.2 eV of the band edges, with BoltzTraP2's limit on the Fermi function's argument (fd._FD_XMAX) set to 60. For the second set, our script finds the mean squared velocity at each energy in bins of 0.005 meV, on up to eight randomly shifted k-meshes.", "BoltzTraP2 interpolated the bands from 523 k-points that symmetry leaves distinct, and misses further points near the edges by about 2 meV. The crystal's lattice planes lie up to 11.6 Å apart, so each k-point near a band edge was put on a line of 12 across the zone, at right angles to those planes. As a check, the sums were repeated with lines of half as many, and with a Fourier series that is smoother from one line to the next, each time with other random shifts. That changes the given tables of Seebeck coefficients and conductivities by 3% or less, with a coefficient's size taken as at least 86 μV/K and at most 500.", "The highest power factor is sought among the dopings of 10¹⁷ to 10²¹ per cm³ that give the coefficient the carriers' own sign, and leave the Fermi level within 0.5 eV of the gap. At 900 K it is still rising at one of those limits.", "The remaining notes are on the crystal's structure and ground state.", "Learned potentials relaxed some other structures of this formula and put them higher, and DFT didn't calculate them, so one may still be lower.", "The ground state's band edges weren't searched for again with spin–orbit coupling, so its gap with that may be too wide.", "Without spin–orbit coupling, a wide gap in r²SCAN of an oxide of Bi is typically within about 10% of the measured edge of absorption."]}, "run_times": {"this_property": ["r²SCAN+SOC single point with band energies, 4 runs (32 atoms, 24 k-points): from 24 s (bands at 5 k-points) to 89 s (bands at 86 k-points) on 16 vCPUs (AMD EPYC), summing to 4.1 min.", "r²SCAN+SOC single point with band energies, 3 runs (32 atoms, 24 k-points): from 2.5 min (bands at 116 k-points) to 4.6 min (bands at 115 k-points) on 16 vCPUs (Intel Xeon), summing to 12 min.", "BoltzTraP2, band interpolation and Boltzmann transport, 3 runs (32 atoms, 28 bands): from 15 s (523 irreducible k-points) to 21 s (275 irreducible k-points) on 4 vCPUs (AMD EPYC), summing to 52 s.", "BoltzTraP2, band interpolation and search for valleys (32 atoms, 28 bands, 183 irreducible k-points): 2 s on 4 vCPUs (AMD EPYC).", "Together these used 4.2 vCPU-hours."]}}